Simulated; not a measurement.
{"formula": "C16H6O8Pb2", "space_group": "C2/m", "property": "point defect", "of": {"defect": "C vacancy", "site": ["C", "4i", 0.1986, 0, 0.6556]}, "method": {"name": "DD-RSH-CAM supercell at one k-point, with the atoms held where r²SCAN+rVV10 left them after a search in PBEsol, and corrected for its size", "program": "VASP 6.6.1, with our DFT code for the band gap and the permittivities, and pydefect 0.10.1 for the correction"}, "notes": ["Only the nearest neighbours are listed, so longer bonds may be left out.", "In our tests on nine oxides of Zn, Cd or main-group metals, DD-RSH-CAM's gap was always wider than the measured one, by 0.7 eV on average. So this gap may be too wide, and levels may lie nearer one edge or both than is given.", "The remaining notes are on the crystal's structure and ground state.", "The gap in r²SCAN+rVV10 is typically 20 to 30% too narrow, by our tests."], "caution": "Some of these results are doubtful; see the notes after them.", "values": {"host_band_gap_eV": 4.16, "stable_charges": [1, 0, -1, -2], "further_charges_may_be_stable": true, "transition_levels": [{"charges": "+1/0", "above_valence_band_eV": 0.72, "below_conduction_band_eV": 3.44}, {"charges": "0/-1", "above_valence_band_eV": 3.59, "below_conduction_band_eV": 0.57}, {"charges": "-1/-2", "above_valence_band_eV": 3.98, "below_conduction_band_eV": 0.18}]}, "structure": {"cell": {"a": 9.13, "b": 18.686, "c": 4.608, "beta": 117.89}, "sites": [["Pb", "4g", 0, 0.2254, 0], ["H", "4i", 0.113, 0, 0.396], ["H", "8j", 0.0911, 0.3847, 0.7246], ["C", "4i", 0.1986, 0, 0.6556], ["C", "4i", 0.4344, 0, 0.3263], ["C", "8j", 0.1305, 0.4361, 0.8449], ["C", "8j", 0.1889, 0.1323, 0.6407], ["C", "8j", 0.2466, 0.4358, 0.1757], ["O", "8j", 0.1202, 0.1274, 0.3308], ["O", "8j", 0.2047, 0.1908, 0.7917]], "relaxed_in": "r²SCAN+rVV10", "starting_structure": "a measured one from the Crystallography Open Database"}, "ground_state": {"method": "r²SCAN+rVV10", "program": "our DFT code", "energy_above_hull_meV_per_atom": 172, "magnetic_order": "none"}, "notes_on_the_results": {"notes": ["Charges from +2 to −2 were calculated, in a supercell of 96 atoms whose images lie 9.5 Å apart. There, at one mean-value k-point, away from Γ, VASP relaxed 15 defect structures with PBEsol, and then, with r²SCAN+rVV10, the best at each charge that the defect held. A relaxation stops, often at its first step in the second functional, once it is predicted to gain under 4 meV more in the first or 8 meV in the second, and that gain is counted. One that runs out of steps may have up to 50 meV left. The size correction (after Kumagai and Oba) uses a static permittivity of 5.8 to 9.5 by axis. Of three sites it is on the one that is lowest at a charge of 0, by 0.42 and 1.80 eV in PBEsol. Its other charges were started only there, and on another site its levels may differ. Of the five sites that C has, only three were calculated.", "VASP then ran DD-RSH-CAM on five of the defect's structures and on the perfect cell, with the atoms held. Those are the states that were stable in r²SCAN or might become so, and the hybrid hasn't tested any other charge. The valence-band top is the perfect cell's highest level, moved by r²SCAN's step from its k-point to the true top, and the gap of 4.2 eV is DD-RSH-CAM's by our DFT code. These values leave out spin–orbit coupling, which hardly changes the ground state's gap. DD-RSH-CAM's share of exact exchange falls from 100% at short range to 27% at long range, which is the inverse of the crystal's electronic permittivity, and is half way between at 0.4 Å.", "As the Fermi level rises through the gap, the defect's charge seems to go from +1 to 0, then −1, then −2. (+1/0) lies 0.72 eV above the valence-band top and 3.44 eV below the conduction-band bottom. (0/−1) lies 3.59 eV above the valence-band top and 0.57 eV below the conduction-band bottom. (−1/−2) lies 3.98 eV above the valence-band top and 0.18 eV below the conduction-band bottom.", "Counting from the valence-band top, the study from r²SCAN+rVV10's energies, in HSE06's gap of 3.3 eV, has (+1/0) at 0.31 eV; (0/−1) at 2.83 eV; (−1/−2) at 3.14 eV. That puts (+1/0) 2.94 eV, (0/−1) 0.42 eV and (−1/−2) 0.11 eV below HSE06's conduction-band bottom. Not all of that study's levels are settled.", "At a charge of 0, one H atom nearby moves 2.4 Å, into the empty site, and then has 1 C at 1.12 Å, and 3 atoms have between them formed 1 C–H bond of 1.12 Å and 1 C–C bond of 1.53 Å. At a charge of −1, with one unpaired electron and 63% of the atoms' spin on five C, one H atom nearby moves 1.8 Å, and then has 1 C at 1.11 Å, while one other H atom moves 0.9 Å away from the site, and 4 atoms have between them formed 1 C–H bond of 1.11 Å and 1 C–C bond of 1.48 Å. At a charge of +1, with one unpaired electron and 49% of the atoms' spin on two C, one H atom nearby moves 2.4 Å, into the empty site, and then has 1 C at 1.11 Å, and 3 atoms have between them formed 1 C–H bond of 1.11 Å and 1 C–C bond of 1.53 Å. At a charge of −2, one H atom nearby moves 1.8 Å, and then has 1 C at 1.10 Å, while one other H atom moves 1.0 Å away from the site, and 4 atoms have between them formed 1 C–H bond of 1.10 Å and 1 C–C bond of 1.48 Å.", "At a charge of −1, DD-RSH-CAM leaves a force of 0.9 eV/Å, net of any in the perfect cell, on an atom, so that state might gain up to some tenths of an eV by relaxing.", "That near the conduction-band bottom, and at so high a charge, (−1/−2) may not lie in the gap at all, given the error of the correction for the cell's size.", "The study in r²SCAN has these doubts, which the hybrid hasn't tested. A separate search, for the crystal's doping limits, found this defect lower, with a formation energy at the valence-band top of 6.46 eV at a charge of −2, though perhaps on another site. So a stable charge or a level may be missing or wrong here."], "on_the_method": {"known_error": "This sort of defect wasn't checked systematically, but donors' levels deeper than 0.1 eV were 0.4 eV from measured ones on average, and anion vacancies' 0.2 eV."}}, "run_times": {"this_property": ["Our DFT code, r²SCAN DFPT permittivity and Born charges with their ground state (32 atoms, 54 k-points, further k-points of its own for the field's response): 42 s on 16 vCPUs (Intel Xeon).", "Our DFT code, RPA@r²SCAN dielectric matrix at one q-point with its ground state (32 atoms, 3 k-points, 1,449 empty bands, 150 eV screening cutoff): 60 s on 16 vCPUs (Intel Xeon).", "Our DFT code, DD-RSH-CAM single point (32 atoms, 36 k-points): 2.8 min on 16 vCPUs (Intel Xeon).", "Our DFT code, DD-RSH-CAM's screened stand-in single point with band energies (32 atoms, 36 k-points, bands at 1 k-point): 2.9 min on 16 vCPUs (Intel Xeon).", "Our DFT code, r²SCAN single point (32 atoms, 36 k-points): 16 s on 4 vCPUs (AMD EPYC).", "Our DFT code, r²SCAN single point (32 atoms, 120 k-points): 10 s on 16 vCPUs (AMD EPYC).", "Our DFT code, r²SCAN single point with band energies, 3 runs (32 atoms, 36 k-points): from 9 s (bands at 33 k-points) to 14 s (bands at 99 k-points) on 16 vCPUs (AMD EPYC), summing to 32 s.", "Our DFT code, HSE06 single point with band energies (32 atoms, 36 k-points, bands at 1 k-point): 2.1 min on 16 vCPUs (AMD EPYC).", "Our DFT code, r²SCAN single point with band energies (32 atoms, 63 k-points, bands at 4 k-points): 6 s on 16 vCPUs (AMD EPYC).", "Our DFT code, r²SCAN DFPT Γ-point phonons, permittivity and Born charges with their ground state (32 atoms, 54 k-points, further k-points of its own for the field's response): 73 s on 16 vCPUs (AMD EPYC).", "pydefect, finite-size charge corrections, 18 runs: 2 to 3 s each on 4 vCPUs, summing to 40 s.", "Its runs, timed or not, include those on the perfect crystal, and the semilocal search for the defect's structures."]}}